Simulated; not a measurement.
{"formula": "La2MgNbO6", "space_group": "P2_1/c", "property": "electronic permittivity and Born charges", "method": {"name": "HSE06 perturbation theory, with the ions held, on the structure from r²SCAN, in its magnetic order", "program": "dft", "known_error": "In our tests of HSE06 on 15 magnetic insulators, beside four in which it gave no value or didn't finish, the electronic permittivity was typically 6% from the measured one, and no crystal's mean error was much over 10%, except in two compounds of Eu, whose values were 20 and 51% too high, but no tested crystal had a moment on a 4d or 5d metal."}, "notes": ["The indices and the reflectance, at normal incidence, hold well below the gap and above the vibrations, and the polarisability is by Clausius and Mossotti's relation. A single permittivity is a mean over directions, and the single index and the reflectance follow from the mean electronic permittivity. The principal indices are listed lowest first, and the birefringence is their spread.", "Tensors have x along a and y in the plane of a and b, and a Born tensor is that of the atom at its site's listed position, with a row for each direction of the field. An element's sites are numbered in the structure's order.", "The structure's stability wasn't tested in HSE06.", "The remaining notes are on the crystal's structure and ground state.", "r²SCAN can choose the wrong magnetic order, or give one to a crystal that really has none."], "caution": "Some of these results are doubtful; see the notes after them.", "structure": {"cell": {"a": 5.682, "b": 5.663, "c": 9.807, "beta": 125.52}, "sites": [["La", "4e", 0.2433, 0.0525, 0.7513], ["Mg", "2a", 0, 0, 0], ["Nb", "2d", 0.5, 0, 0.5], ["O", "4e", 0.1639, 0.1981, 0.4587], ["O", "4e", 0.2418, 0.7093, 0.4478], ["O", "4e", 0.3405, 0.0119, 0.2517]], "relaxed_in": "r²SCAN", "starting_structure": "a calculated one from the Materials Project"}, "values": {"electronic_permittivity": 4.66, "refractive_index": 2.16, "principal_refractive_indices": [2.136, 2.155, 2.188], "birefringence": 0.051, "reflectance_below_the_gap": 0.135, "electronic_polarisability_Å3_per_formula_unit": 16.9, "electronic_permittivity_tensor": [[4.57, 0, 0.02], [0, 4.79, 0], [0.02, 0, 4.64]], "born_charges_e": [{"site": "La", "mean": 4.31, "tensor": [[4.33, 0.29, 0.19], [0.22, 4.4, 0.24], [-0.13, 0.46, 4.19]]}, {"site": "Mg", "mean": 2.42, "tensor": [[2.39, 0.13, -0.13], [-0.04, 2.45, -0.02], [0.07, 0.09, 2.42]]}, {"site": "Nb", "mean": 4.29, "tensor": [[4.92, -0.13, -0.21], [0.27, 3.68, 0.71], [0.31, 0.89, 4.27]]}, {"site": "O1", "mean": -2.53, "tensor": [[-2.95, 0.37, -0.21], [0.53, -2.33, -0.04], [-0.41, -0.04, -2.32]]}, {"site": "O2", "mean": -2.57, "tensor": [[-2.41, -0.29, -0.23], [-0.37, -3.14, -0.7], [-0.2, -0.38, -2.17]]}, {"site": "O3", "mean": -2.56, "tensor": [[-2.63, 0.26, 0.43], [0.23, -2.0, 0.24], [0.56, 0.02, -3.05]]}]}, "ground_state": {"method": "r²SCAN", "program": "dft", "energy_above_hull_meV_per_atom": 32, "magnetic_order": "ferromagnetic", "kind_of_order_is_decided_in_this_method": false}, "notes_on_the_results": {"notes": ["Where the gap without exact exchange is narrow or closed, as it is here, HSE06's electronic permittivity can be far off.", "The remaining notes are on the crystal's structure and ground state.", "The magnetic order is undecided, since the lowest states are too close to rank with confidence.", "The gap depends on the order: in r²SCAN and on the same k-points, another state, with opposed spins and no net moment, has a gap that is 0.09 eV wider.", "Without a U, the gap in r²SCAN of a compound with moments on an open d shell can be several times too narrow."]}, "run_times": {"this_property": ["HSE06 single point (20 atoms, 36 k-points, spin-polarised): 30 s on 16 vCPUs (AMD EPYC).", "HSE06 DFPT permittivity and Born charges with their ground state (20 atoms, 36 k-points, further k-points of its own for the field's response, spin-polarised): 5.0 min on 32 vCPUs (Intel Xeon).", "Together these used 2.8 vCPU-hours."]}}